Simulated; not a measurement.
{"formula": "InNb4Te4Se4", "space_group": "R3m", "property": "effective masses", "method": {"name": "r²SCAN+rVV10 without spin–orbit coupling or phonons, as the bare bands' conductivity masses, averaged over each edge's carriers at 300 K", "program": "The DFT code and BoltzTraP2 26.3.1"}, "notes": ["A carrier's mass is the harmonic mean over directions.", "The distance to the next band is the least at one k-point, among the states within 0.1 eV of the edge.", "A density-of-states mass is that of one band with both spins which would hold as many carriers.", "Spin–orbit coupling on its heavy atoms can change the masses markedly.", "The moments are held in their order, which a real crystal may have lost at 300 K. Another order, even of nearly the same energy, can halve or double a heavy mass.", "Coordinates of k are in the reciprocal axes of the conventional cell.", "The remaining notes are on the crystal's structure and ground state.", "Without a U, the gap in r²SCAN+rVV10 of a compound with moments on an open d shell can be several times too narrow.", "r²SCAN+rVV10 can choose the wrong magnetic order, or give one to a crystal that really has none."], "caution": "Some of these results are doubtful; see the notes after them.", "structure": {"cell": {"a": 7.802, "c": 19.55}, "sites": [["In", "3a", 0, 0, 0], ["Nb", "3a", 0, 0, 0.3922], ["Nb", "9b", 0.2074, 0.7926, 0.1954], ["Te", "3a", 0, 0, 0.1372], ["Te", "9b", 0.1847, 0.8153, 0.9468], ["Se", "3a", 0, 0, 0.6261], ["Se", "9b", 0.1685, 0.8315, 0.4497]], "relaxed_in": "r²SCAN+rVV10", "starting_structure": "a calculated one, made by putting other elements into a structure from the Materials Project or the Crystallography Open Database and relaxing it with the learned potential PET-OMat"}, "values": {"electron_mass_mₑ": 5.6, "electron_masses_by_direction_mₑ": {"in the ab plane": 6.0, "along c": 5.0}, "electron_density_of_states_mass_mₑ": 5.7, "effective_density_of_conduction_states_at_300_K_per_cm3": 3.4e+20, "conduction_bottom_at": "zone-boundary point k = (0, 0.5, 1)", "distance_to_the_next_conduction_band_of_its_spin_eV": 0.07, "distance_to_the_conduction_bottom_of_the_other_spin_eV": 0.07, "hole_mass_mₑ": 6.3, "hole_masses_by_direction_mₑ": {"in the ab plane": 8.0, "along c": 4.4}, "hole_density_of_states_mass_mₑ": 7.1, "effective_density_of_valence_states_at_300_K_per_cm3": 4.7e+20, "valence_top_at": "near k = (0.14, 0, 0.57)", "distance_to_the_next_valence_band_of_its_spin_eV": 0.25, "distance_to_the_valence_top_of_the_other_spin_eV": 0.18}, "ground_state": {"method": "r²SCAN+rVV10", "program": "dft", "energy_above_hull_meV_per_atom": 20, "magnetic_order": "ferromagnetic", "kind_of_order_is_decided_in_this_method": false}, "notes_on_the_results": {"notes": ["The gap of these bands, 0.44 eV, is well under HSE06's, 0.96, but HSE06 can overstate the gaps of such compounds, so either may be the nearer.", "The real crystal may be a metal, without these band edges.", "The remaining notes are on the crystal's structure and ground state.", "The crystal's relaxation began in space group F-43m with 13 atoms in the primitive cell, and didn't keep that symmetry.", "The magnetic order is undecided, since the orders that were compared may have ended in different structures or states."], "on_the_method": {"known_error": "We have no test on magnets or on bands as narrow as its electrons' and holes', whose masses depend strongly on the functional, and whose real carriers often hop as small polarons."}}, "run_times": {"this_property": ["r²SCAN+rVV10 single point with band energies, 6 runs (13 atoms, 128 k-points, spin-polarised): from 17 s (bands at 1 k-point) to 2.3 min (bands at 320 k-points) on 16 vCPUs (AMD EPYC), summing to 6.9 min.", "BoltzTraP2, band interpolation and Boltzmann transport (13 atoms, 14 bands, 172 irreducible k-points): 7 s on 4 vCPUs (AMD EPYC).", "Together these used 1.9 vCPU-hours."]}}